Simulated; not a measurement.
{"formula": "Zr3AuC", "space_group": "Cmcm", "property": "plasma frequency and Fermi velocity", "method": {"name": "r²SCAN", "program": "The DFT code and BoltzTraP2 26.3.1", "known_error": "In our tests on 28 metals, its plasma frequencies missed the measured ones by 13% in the median and were mostly too high, most of all in the magnets Fe and FeSn, at 1.7 and 2.6 times the measured."}, "notes": ["BoltzTraP2 interpolated the bands from 220 irreducible k-points. The sums over the Fermi surface are at 300 K, without spin–orbit coupling. The plasma frequency is Drude's, unscreened. All electrons are taken to have one mean free path λ, which isn't calculated. Correlations that make electrons heavier are left out."], "values": {"plasma_frequency_eV": 2.93, "rms_fermi_velocity_1e5_m_per_s": 3.26, "resistivity_times_mean_free_path_1e-16_ohm_m2": 19.4, "lowest_plasma_frequency_eV": 2.38, "highest_plasma_frequency_eV": 3.3, "resistivity_times_mean_free_path_along_best_axis_1e-16_ohm_m2": 16.2, "resistivity_times_mean_free_path_along_worst_axis_1e-16_ohm_m2": 28.5}, "structure": {"cell": {"a": 3.395, "b": 11.755, "c": 9.096}, "sites": [["Zr", "4c", 0, 0.051, 0.25], ["Zr", "8f", 0, 0.3741, 0.0529], ["Au", "4c", 0, 0.7491, 0.25], ["C", "4a", 0, 0, 0]], "relaxed_in": "r²SCAN", "starting_structure": "a calculated one from the Open Quantum Materials Database"}, "ground_state": {"method": "r²SCAN", "program": "dft", "energy_above_hull_meV_per_atom": 0, "magnetic_order": "none"}, "notes_on_the_results": {"notes": ["The plasma frequency is 3.30 eV along a, 3.03 along c and 2.38 along b, with a root mean square of 2.93. On their own k-mesh, these sums have 0.56 states per eV and atom at the Fermi level.", "The resistivity times λ is 16.2 × 10⁻¹⁶ Ω m² along a, 17.4 along c and 28.5 along b, with a harmonic mean of 19.4."]}, "run_times": {"this_property": ["r²SCAN single point with band energies, 3 runs (10 atoms, 288 k-points): from 9 s (bands at 88 k-points) to 21 s (bands at 320 k-points) on 16 vCPUs (AMD EPYC), summing to 49 s.", "BoltzTraP2, band interpolation and Boltzmann transport, 2 runs (10 atoms, 7 bands): 4 s (88 irreducible k-points) and 4 s (220 irreducible k-points) on 4 vCPUs (AMD EPYC).", "Together these used 14 vCPU-minutes."]}}